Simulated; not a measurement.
{"formula": "AgAs2O6", "space_group": "C2/c", "property": "orbital make-up of the electronic states", "method": {"name": "r²SCAN, with Löwdin's projections of the states", "program": "our DFT code", "known_error": "In our tests on 61 crystals, our DFT code and VASP agreed within 0.05 eV on a centre and 1 point on a share nine times in ten, but another choice of orbitals often changes a share by 10 to 60% of itself, and typically moves a centre by 0.1 eV, or by 0.3 for an early metal's d and 0.7 for a metal's p."}, "notes": ["Our DFT code projects the states on free atoms' orbitals, made orthogonal by Löwdin's method, and our own script averages over energy, so counts and shares are approximate.", "A shell's centre is the mean energy of the middle 80% of its filled states, over all its element's atoms, and its marks are the means around their 10% and 90% points. Its count includes its share of the bonds, so a formally empty shell has one too.", "What a shell has below the lowest energy that is counted, as in the 2s bands of N, O and F, is left out, so its count can be short.", "Energies are from the valence-band top, and states are counted down to −12 eV, or −17 for As 4s. A shell may have gaps between its marks, so its centre is a mean and needn't be a level. Weight in a distant band can pull a mark far out, and the centre too.", "The shares of the highest filled and the lowest empty state are means over any states that are degenerate with them. Those within 0.3 eV can differ, since a flatter band nearby can outweigh that state.", "The rest of the states lies in shells that aren't named, such as most elements' outer s, or in no orbital, as between the atoms. Most metals' empty p shells aren't projected on, so their neighbours' counts and shares take in part of that weight.", "The remaining notes are on the crystal's structure and ground state.", "r²SCAN can choose the wrong magnetic order, or give one to a crystal that really has none."], "caution": "The crystal's structure or ground state is in some doubt; see the notes after the results.", "values": {"filled_shells": {"Ag 4d": {"electrons_per_atom": 9.4, "centre_eV": -2.59, "lower_mark_eV": -4.9, "upper_mark_eV": -0.7}, "As 4s": {"electrons_per_atom": 0.5, "centre_eV": -9.72, "lower_mark_eV": -11.6, "upper_mark_eV": -5.7}, "As 4p": {"electrons_per_atom": 1.2, "centre_eV": -5.78, "lower_mark_eV": -8.9, "upper_mark_eV": -2.5}, "O 2p": {"electrons_per_atom": 4.9, "centre_eV": -3.42, "lower_mark_eV": -7.3, "upper_mark_eV": -1.1}}, "shares_within_0.3_eV_of_the_valence_band_top_percent": {"O 2p": 55, "Ag 4d": 41, "As 4p": 1, "the rest": 3}, "shares_within_0.3_eV_of_the_conduction_band_bottom_percent": {"Ag 4d": 49, "O 2p": 44, "As 4p": 2, "As 4s": 1, "the rest": 5}, "shares_of_the_highest_filled_state_percent": {"O 2p": 58, "Ag 4d": 40, "the rest": 2}, "shares_of_the_lowest_empty_state_percent": {"Ag 4d": 50, "O 2p": 41, "As 4p": 3, "As 4s": 1, "the rest": 5}}, "structure": {"cell": {"a": 11.279, "b": 9.095, "c": 5.293, "beta": 109.81}, "sites": [["Ag", "4e", 0, 0.1248, 0.25], ["As", "8f", 0.2298, 0.4015, 0.241], ["O", "8f", 0.113, 0.0833, 0.6537], ["O", "8f", 0.1625, 0.497, 0.4467], ["O", "8f", 0.1704, 0.2352, 0.1939]], "relaxed_in": "r²SCAN", "starting_structure": "a calculated one from the Alexandria database"}, "ground_state": {"method": "r²SCAN", "program": "our DFT code", "energy_above_hull_meV_per_atom": 84, "magnetic_order": "antiferromagnetic"}, "notes_on_the_results": {"notes": ["The remaining notes are on the crystal's structure and ground state.", "Started from a learned potential's guess instead, DFT relaxes the crystal into another form, with space group C2/c and 14.12 Å³ per atom, which is 9 meV per atom lower.", "The crystal lies 84 meV per atom above another structure of this formula, one from our own calculations in space group C2/c too but with its atoms arranged differently.", "Without a U, the gap in r²SCAN of a compound with moments on an open d shell can be several times too narrow."]}, "run_times": {"this_property": ["Our DFT code, r²SCAN single point with density of states (36 atoms, 72 k-points, 396-point k-mesh for the density of states, spin-polarised): 2.4 min on 16 vCPUs (AMD EPYC)."]}}